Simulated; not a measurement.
{"formula": "Ca3Au7Si2", "space_group": "P2/m", "property": "Mössbauer parameters", "of": {"nucleus": "197Au"}, "method": {"name": "r²SCAN", "program": "dft", "known_error": "Those of linear gold(I) were 11 to 38% too small, and those of square-planar gold(III) up to 1.9 mm/s off, most of all where the measured one is near zero."}, "notes": ["Spin–orbit coupling is left out, which can move the gradients at and beside Au. In our tests it moved some heavy elements' by next to nothing, and Bi's in Bi₂Se₃ by over half.", "Where the asymmetry is near 1, the signs and Vzz's axis say little.", "The line was fitted to shifts from −1.47 to +2.45 mm/s, so one outside that range may be further off."], "structure": {"cell": {"a": 4.706, "b": 4.365, "c": 12.446, "beta": 96.54}, "sites": [["Ca", "1a", 0, 0, 0], ["Ca", "2n", 0.294, 0.5, 0.6377], ["Au", "1e", 0.5, 0.5, 0], ["Au", "2m", 0.2407, 0, 0.4397], ["Au", "2m", 0.4282, 0, 0.8281], ["Au", "2n", 0.1909, 0.5, 0.1848], ["Si", "2m", 0.066, 0, 0.25]], "relaxed_in": "r²SCAN", "starting_structure": "a calculated one from the Alexandria database"}, "values": {"sites": {"Au1": {"isomer_shift_mm_per_s": null, "quadrupole_splitting_mm_per_s": -2.83, "Vzz_1e21_V_per_m2": -24.1, "asymmetry": 0.82, "Vzz_axis": "at 14° to its shortest bond (to Au)"}, "Au2": {"isomer_shift_mm_per_s": null, "quadrupole_splitting_mm_per_s": -4.15, "Vzz_1e21_V_per_m2": -35.8, "asymmetry": 0.76, "Vzz_axis": "at 30° to its shortest bond (to Si)"}, "Au3": {"isomer_shift_mm_per_s": null, "quadrupole_splitting_mm_per_s": -3.06, "Vzz_1e21_V_per_m2": -26.5, "asymmetry": 0.76, "Vzz_axis": "at 14° to its shortest bond (to Si)"}, "Au4": {"isomer_shift_mm_per_s": null, "quadrupole_splitting_mm_per_s": 4.07, "Vzz_1e21_V_per_m2": 34.9, "asymmetry": 0.78, "Vzz_axis": "at 88° to its shortest bond (to Si)"}}}, "ground_state": {"method": "r²SCAN", "program": "dft", "energy_above_hull_meV_per_atom": 34, "magnetic_order": "none"}, "notes_on_the_results": {"notes": ["The parameters are for atoms at rest. Velocities are for the γ ray of 77.3 keV. The splitting has the sign of eQVzz, for the ground level's tabulated quadrupole moment Q of +547 mb (Stone, IAEA, INDC(NDS)-0833, 2021). A site's number counts its element's sites in the structure's order.", "At Au1 the isomer shift comes out as +3.24 mm/s.", "At Au2 the isomer shift comes out as +4.90 mm/s.", "At Au3 the isomer shift comes out as +3.42 mm/s.", "At Au4 the isomer shift comes out as +4.41 mm/s.", "By Löwdin's projections in the DFT code, Au2's d orbitals hold 9.68 electrons, and dxy + dx²−y² − (dxz + dyz)/2 − dz² is +0.08, with z along the axis of Vzz; Au3's d orbitals hold 9.66 electrons, and dxy + dx²−y² − (dxz + dyz)/2 − dz² is +0.09, with z along the axis of Vzz; Au4's d orbitals hold 9.63 electrons, and dxy + dx²−y² − (dxz + dyz)/2 − dz² is −0.09, with z along the axis of Vzz. These counts move charge from anions to cations, so they compare only between sites with like neighbours, and to about 0.03 electron. A positive imbalance makes Vzz more positive, but uneven p orbitals, which aren't counted, often outweigh it.", "The isomer shift is against a source in Pt, from the density at the nucleus by a straight line that is fitted to the measured shifts of 12 sites. It misses those by nearly a fifth of their range, so the shift isn't given as a value."]}, "run_times": {"this_property": ["r²SCAN single point with electric field gradients (12 atoms, 792 k-points): 1.8 min on 16 vCPUs (Intel Xeon).", "r²SCAN single point with electric field gradients on a coarser k-mesh as a check (12 atoms, 336 k-points): 2.7 min on 4 vCPUs (Intel Xeon).", "r²SCAN single point (12 atoms, 336 k-points): 17 s on 16 vCPUs (AMD EPYC).", "Together these used 44 vCPU-minutes."]}}